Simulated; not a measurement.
{"formula": "W2Cu3Ga8", "space_group": "I-43d", "property": "orbital make-up of the electronic states", "method": {"name": "r²SCAN, with Löwdin's projections of the states", "program": "our DFT code", "known_error": "In our tests on 61 crystals, our DFT code and VASP agreed within 0.05 eV on a centre and 1 point on a share nine times in ten, but another choice of orbitals often changes a share by 10 to 60% of itself, and typically moves a centre by 0.1 eV, or by 0.3 for an early metal's d and 0.7 for a metal's p."}, "notes": ["Our DFT code projects the states on free atoms' orbitals, made orthogonal by Löwdin's method, and our own script averages over energy, so counts and shares are approximate.", "A shell's centre is the mean energy of the middle 80% of its filled states, over all its element's atoms, and its marks are the means around their 10% and 90% points. Its count includes its share of the bonds, so a formally empty shell has one too.", "Energies are from the Fermi level, and states are counted down to −12 eV, or −17 for W 5d, Ga 4s and Ga 4p. A shell may have gaps between its marks, so its centre is a mean and needn't be a level. Weight in a distant band can pull a mark far out, and the centre too.", "Densities of states are of both spins, and are converged to about 5%, except beside narrow peaks and in dips. Those at the Fermi level are averaged over about 0.1 eV, so beside a steep edge they take in its tail.", "The rest of the states lies in shells that aren't named, such as most elements' outer s, or in no orbital, as between the atoms. Most metals' empty p shells aren't projected on, so their neighbours' counts and shares take in part of that weight.", "These states are calculated without spin–orbit coupling, which would split W 5d."], "values": {"filled_shells": {"W 5d": {"electrons_per_atom": 5.4, "centre_eV": -2.85, "lower_mark_eV": -6.2, "upper_mark_eV": -1.3}, "Cu 3d": {"electrons_per_atom": 9.7, "centre_eV": -3.7, "lower_mark_eV": -4.8, "upper_mark_eV": -2.3}, "Ga 4s": {"electrons_per_atom": 1.1, "centre_eV": -7.03, "lower_mark_eV": -10.1, "upper_mark_eV": -2.8}, "Ga 4p": {"electrons_per_atom": 2.1, "centre_eV": -4.07, "lower_mark_eV": -8.6, "upper_mark_eV": -1.2}}, "states_at_the_fermi_level_per_eV_per_atom": 0.23, "mean_states_per_eV_per_atom_in_ranges_from_the_fermi_level": {"−1.5 to 0 eV": 0.16, "−0.3 to 0 eV": 0.25, "0 to 0.3 eV": 0.21, "0 to 1.5 eV": 0.32}, "shares_at_the_fermi_level_percent": {"Ga 4p": 56, "W 5d": 27, "Cu 3d": 6, "Ga 4s": 4, "the rest": 6}, "states_at_the_fermi_level_per_eV_per_atom_of_its_element": {"W 5d": 0.42, "Cu 3d": 0.063, "Ga 4s": 0.017, "Ga 4p": 0.21}}, "structure": {"cell": {"a": 11.917}, "sites": [["W", "16c", 0.0217, 0.0217, 0.0217], ["Cu", "24d", 0.0215, 0, 0.25], ["Ga", "16c", 0.146, 0.146, 0.146], ["Ga", "48e", 0.1088, 0.3777, 0.878]], "relaxed_in": "r²SCAN", "starting_structure": "a calculated one from the Materials Project"}, "ground_state": {"method": "r²SCAN", "program": "our DFT code", "energy_above_hull_meV_per_atom": 0, "magnetic_order": "none"}, "notes_on_the_results": {"notes": ["Within 1.5 eV of the Fermi level the density of states, per eV and atom and averaged over about 0.1 eV, is highest (0.60) at the upper end of that range. Within 1.5 eV of the Fermi level it is lowest (0.071) at −1.30 eV."]}, "run_times": {"this_property": ["Our DFT code, r²SCAN single point with density of states (52 atoms, 5×5×5 k-mesh, 8×8×8 k-mesh for the density of states): 11 min on 16 vCPUs (Intel Xeon)."]}}